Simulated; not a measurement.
{"formula": "Na2PbUTe4", "space_group": "P2/m", "property": "magnetic ordering temperature, exchange couplings and magnons", "method": {"name": "r²SCAN+rVV10 fit to collinear orders' energies, with a classical Monte Carlo", "program": "The DFT code and UppASD 6.0.2", "known_error": "Our tests had too few crystals with such spins to give its error."}, "notes": ["The couplings are from the energies of collinear orders, with the relaxed crystal held. 20 runs were made, in cells of up to 32 atoms. The k-meshes have 24 to 48 points.", "The Curie–Weiss temperature is much rougher than an ordering temperature, and can have the wrong sign where couplings compete.", "With the same couplings, quantum spins S would have mean-field and Curie–Weiss temperatures (S + 1)/S times as large as these classical ones.", "The remaining notes are on the crystal's structure and ground state.", "A partly filled 5f shell has several states in r²SCAN, and a calculation can end in one that is up to 0.1 eV per atom above the lowest, with another gap and another ranking of the magnetic orders.", "The ground state's moments on uranium are the spins alone, without the orbital moments that spin–orbit coupling brings. The real moments on uranium, and their order, may be quite different, or they may vanish.", "Without spin–orbit coupling, the gap in r²SCAN+rVV10 of a compound of Pb, Bi or Po can be far wider than the real one, as it is in PbTe and Bi₂Te₃.", "r²SCAN+rVV10 can choose the wrong magnetic order, or give one to a crystal that really has none."], "caution": "Some of these results are doubtful; see the notes after them.", "values": {"neel_temperature_K": null}, "structure": {"cell": {"a": 7.761, "b": 4.522, "c": 7.886, "beta": 109.2}, "sites": [["Na", "1a", 0, 0, 0], ["Na", "1f", 0, 0.5, 0.5], ["Pb", "1e", 0.5, 0.5, 0], ["U", "1g", 0.5, 0, 0.5], ["Te", "2m", 0.2602, 0, 0.7352], ["Te", "2n", 0.262, 0.5, 0.2645]], "relaxed_in": "r²SCAN+rVV10", "starting_structure": "a calculated one from the Alexandria database"}, "ground_state": {"method": "r²SCAN+rVV10", "program": "dft", "energy_above_hull_meV_per_atom": 9, "magnetic_order": "antiferromagnetic"}, "notes_on_the_results": {"notes": ["Those differ slightly, which adds to the error of any difference between the runs, and can by itself fail a check.", "The fit is too poor for any of the figures below to be given as a value. Such a misfit comes from couplings of more than two spins, from orbitals that are filled differently in different orders, or from longer couplings than could be fitted.", "They are fitted to E = −Σ J e·e over pairs of unit vectors, so a positive J favours parallel spins. There are 7 couplings, out to 9.1 Å, which take in those of longer bonds. Of the couplings, 6 are too small to tell from none, and taken as none. The fit misses the energies by 3.5 meV per spin, where those energies span 21 meV per spin. The spins are U 2.0 μB, by the orders' net moments. Spin–orbit coupling is left out, and the functional describes the f moments of U badly, so what follows may be far from the truth.", "The chief couplings in meV, each with the first atom's number of such neighbours: U–U +3.90 (2 at 4.52 Å).", "All of one atom's couplings add up to: U +7.79 meV.", "In the model this order is stable against every small turn, so no spiral, canting or other order lies lower.", "In a classical Monte Carlo (UppASD) it orders at 0.61 K, against 30 K in mean field. Its couplings of over a twentieth of the strongest join the spins only into chains. The Monte Carlo's figure then rests on what little holds the order together, and on the shape of the sample that was simulated, so it isn't given as a value. Whether and where the real crystal orders would also depend on quantum fluctuations and on the anisotropy, which is left out. The Curie–Weiss temperature is +30 K for these classical spins.", "Magnons, by UppASD's linear spin-wave theory without anisotropy: their band is 16 meV wide, and a softer mode lies below the long waves, so no speed is given for them."]}, "run_times": {"this_property": ["r²SCAN+rVV10 single point, 13 runs (spin-polarised): from 99 s (16 atoms, 40 k-points) to 17 min (32 atoms, 24 k-points) on 16 vCPUs, summing to 83 min.", "r²SCAN+rVV10 single point, 7 runs (spin-polarised): from 14 s (16 atoms, 48 k-points) to 2.1 min (32 atoms, 24 k-points) on 16 vCPUs, summing to 5.9 min.", "UppASD, classical Heisenberg Monte Carlo temperature scan with the model's ground state and spin waves (2 spins and 2 couplings per cell, supercells of some thousands of spins): 29 s on 16 vCPUs (AMD EPYC).", "Together these used 24 vCPU-hours."]}}